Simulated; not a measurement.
{"formula": "ZnAl2SeS3", "space_group": "P1", "property": "surface energy and band edges", "of": {"face": "(0 1 -1)", "terminations": ["S, with Al at 0.51 Å beneath it as cut", "S, with Zn at 0.59 Å beneath it as cut"]}, "method": {"name": "r²SCAN on a slab", "program": "dft"}, "notes": ["The cut breaks 3.1 Al–S (2.27 Å) and 3.1 Zn–S (2.35 Å) bonds per nm², for the two new faces together.", "The slab's two sides differ, so its energy and stress are their means, and any pair of numbers is in the order of the terminations.", "The slab is bare and stoichiometric. A learned potential (PET-OMat) chose its cut.", "The remaining notes are on the crystal's structure and ground state.", "The gap in r²SCAN is typically 20 to 30% too narrow, by our tests."], "caution": "Some of these results are doubtful; see the notes after them.", "structure": {"cell": {"a": 5.372, "b": 5.39, "c": 6.426, "alpha": 113.88, "beta": 114.01, "gamma": 90.69}, "sites": [["Zn", "1a", 0, 0, 0], ["Al", "1a", 0.5086, 0.491, 0.0001], ["Al", "1a", 0.7641, 0.2562, 0.5094], ["Se", "1a", 0.3849, 0.8654, 0.2738], ["S", "1a", 0.1333, 0.1308, 0.7469], ["S", "1a", 0.6261, 0.6108, 0.747], ["S", "1a", 0.875, 0.3784, 0.2555]], "relaxed_in": "r²SCAN", "starting_structure": "a calculated one from the Open Quantum Materials Database", "slab": {"atoms": 35, "thickness_A": 23.9, "surface_cell": {"a": 5.37, "b": 6.5, "gamma": 65.7}}}, "values": {"mean_surface_energy_J_per_m2": null, "ionisation_energy_eV": null, "electron_affinity_eV": null}, "ground_state": {"method": "r²SCAN", "program": "dft", "energy_above_hull_meV_per_atom": 8, "magnetic_order": "none"}, "notes_on_the_results": {"notes": ["As cut, the slab has an electric field inside, from a polar cut or from charge that passes between its sides, and it wasn't relaxed. Another termination of this face needn't have one. Such a field tilts a slab's levels, and makes its energy depend on its thickness. So its figures are unreliable, and none is given as a value."], "on_the_method": {"known_error": "None applies, since it gives no value."}}, "run_times": {"this_property": ["The learned potential PET-OMat, first guess at the structure, which DFT may not use (7 atoms): 7 s on 4 vCPUs (AMD EPYC).", "The learned potential PET-OMat, screening and relaxations of candidate slabs, 6 runs (at most 128 atoms): from 50 s (1 face) to 3.7 min (14 faces) on 16 vCPUs, summing to 8.5 min.", "r²SCAN single point, 25 runs: from 8 s (42 atoms, 6 k-points, cell with vacuum) to 4.2 min (56 atoms, 66 k-points, cell with vacuum) on 16 vCPUs, summing to 24 min.", "r²SCAN single point, 7 runs: from 14 s (7 atoms, 96 k-points) to 28 s (14 atoms, 56 k-points) on 4 vCPUs (Intel Xeon), summing to 2.4 min.", "r²SCAN relaxation in a fixed cell, 4 runs (6 k-points, cell with vacuum): from 37 s (42 atoms, 7 steps) to 2.1 min (84 atoms, 8 steps) on 16 vCPUs (Intel Xeon), summing to 4.8 min.", "r²SCAN single point with band energies, 2 runs (8 k-points, cell with vacuum): 69 s (84 atoms, bands at 17 k-points) and 1.7 min (56 atoms, bands at 22 k-points) on 16 vCPUs.", "r²SCAN single point with band energies, 2 runs (7 atoms, bands at 1 k-point): 8 s (45 k-points) and 11 s (4×4×4 k-mesh) on 4 vCPUs (Intel Xeon).", "HSE06 single point with band energies (7 atoms, 45 k-points, bands at 3 k-points): 14 s on 16 vCPUs (Intel Xeon).", "HSE06 single point, 2 runs (cell with vacuum): 56 s (56 atoms, 2 k-points) and 2.8 min (42 atoms, 6 k-points) on 16 vCPUs (Intel Xeon).", "Together these used 12 vCPU-hours.", "These runs were for 7 cuts of its faces together."]}}